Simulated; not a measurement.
{"formula": "Y2Mo4Si3C3", "space_group": "C2/c", "property": "relaxed structure and formation energy", "method": {"name": "r²SCAN", "program": "dft", "known_error": "On alloys and other crystals with few anions or none in our tests, it missed measured formation enthalpies by 0.05 eV per atom and volumes by 1.5% on average. Its competing phases and elements may have used any of our builds. Put on one zero, their energies agreed within 0.13 meV per atom in nine of ten, but about one magnetic run in fifty ended in another state."}, "notes": ["A learned potential took the relaxation's first steps, and DFT finished it. No distortion of lower symmetry was looked for, except any that an order of spins or orbitals brings, so the crystal may be unstable against one.", "The hull is built from a list of measured and predicted phases of these elements, in the same method. Most of those were relaxed by a learned potential and then loosely by DFT, which in a few left the potential's cell as it was.", "In our tests the cohesive energies of 22 transition metals missed by 0.4 eV per atom on average, and a compound carries its elements' errors in proportion.", "The states at the Fermi level are averaged over about 0.1 eV.", "A label such as Mo1 counts that element's sites, in the structure's order.", "The formation energy is relative to hcp Y (ferromagnetic in r²SCAN, unlike the real metal; the moments lower that metal by about 40 meV per Y atom), bcc Mo, diamond Si and graphite.", "Our list of phases has no other structure of this formula, so none was compared."], "values": {"formation_energy_eV_per_atom": -0.421, "energy_above_hull_meV_per_atom": 72, "cohesive_energy_eV_per_atom": 6.06, "band_gap_eV": 0.0, "states_at_fermi_level_per_eV_per_atom": 0.37, "unenhanced_sommerfeld_coefficient_mJ_per_K2_per_mol_of_atoms": 0.87, "density_g_per_cm3": 6.68, "volume_Å3_per_atom": 14.13, "magnetic_order": "none", "dimensions_of_bonding": 3, "is_polar": false, "nearest_neighbours_Å": {"Mo–C": 2.08, "Y–C": 2.43, "Mo–Si": 2.7}, "neighbours": {"Y": "3 C (1 at 2.43, 1 at 2.44 and 1 at 2.45 Å), 8 Mo at 3.12 to 3.24 Å, 6 Si at 3.13 to 3.28 Å and 2 Y at 3.39 and 3.67 Å", "Mo1 and Mo2": "3 C at 2.08 to 2.13 Å, 3 Si at 2.70 to 2.75 Å, 5 Mo at 2.83 to 3.20 Å and 4 Y at 3.12 to 3.24 Å", "Si1 and Si2": "4 Si at 2.71 to 2.73 Å, 4 Mo at 2.70 to 2.75 Å and 4 Y at 3.13 to 3.28 Å", "C1 and C2": "4 Mo at 2.08 to 2.13 Å and 2 Y at 2.43 to 2.45 Å [CMo₄Y₂ octahedron, angles 85 to 99°]"}, "lowest_mixture_of_other_formulas": [{"formula": "Y2Mo3Si4", "space_group": "Pnma", "share_of_atoms": 0.375, "formation_energy_eV_per_atom": -0.692, "structure_is_by_analogy": true}, {"formula": "Y2Mo2Si2C", "space_group": "C2/m", "share_of_atoms": 0.292, "formation_energy_eV_per_atom": -0.666, "structure_is_from": "Alexandria"}, {"formula": "MoC", "space_group": "P-6m2", "share_of_atoms": 0.25, "formation_energy_eV_per_atom": -0.159, "structure_is_from": "the Materials Project"}, {"formula": "C", "share_of_atoms": 0.083}], "energy_above_that_mixture_meV_per_atom": 72}, "structure": {"cell": {"a": 9.402, "b": 5.461, "c": 13.598, "beta": 103.77}, "sites": [["Y", "8f", 0.0402, 0.0823, 0.8785], ["Mo", "8f", 0.1099, 0.4071, 0.0815], ["Mo", "8f", 0.2272, 0.4213, 0.4187], ["Si", "4e", 0, 0.4257, 0.25], ["Si", "8f", 0.2462, 0.1592, 0.2498], ["C", "4c", 0.25, 0.25, 0], ["C", "8f", 0.0859, 0.257, 0.5002]], "relaxed_in": "r²SCAN", "before_relaxation": {"source": "a calculated one from the Open Quantum Materials Database", "space_group": "C2/c", "cell": {"a": 9.444, "b": 5.481, "c": 13.65, "beta": 103.74}, "sites": [["Y", "8f", 0.0405, 0.0828, 0.8786], ["Mo", "8f", 0.1099, 0.4076, 0.0818], ["Mo", "8f", 0.227, 0.4212, 0.4187], ["Si", "4e", 0, 0.4258, 0.25], ["Si", "8f", 0.2455, 0.1583, 0.2497], ["C", "4c", 0.25, 0.25, 0], ["C", "8f", 0.0855, 0.2558, 0.5002]]}}, "notes_on_the_results": {"notes": ["Through its 3 C, Y shares edges with 1 Y and 2 Mo, and corners with 1 Y (Y–C–Y 180°) and 8 Mo. Through its 3 C, each Mo shares edges with 1 Y and 2 Mo, and corners with 4 Y and 5 Mo (Mo–C–Mo 94 to 180°). That count leaves out Si.", "No lower state came from starting with parallel or opposed spins."]}, "run_times": {"relaxation_and_ground_state": ["The learned potential PET-MAD, first guess at the structure, which DFT may not use (24 atoms): 12 s on 4 vCPUs (AMD EPYC).", "r²SCAN single point, 13 runs: from 6 s (24 atoms, 96 k-points, light settings) to 36 s (24 atoms, 90 k-points, spin-polarised, light settings) on 16 vCPUs, summing to 4.3 min.", "r²SCAN relaxation (24 atoms, 120 k-points, 5 steps): 22 s on 16 vCPUs (Intel Xeon).", "r²SCAN single point with band energies (24 atoms, 147 k-points, bands at 215 k-points): 14 s on 16 vCPUs (AMD EPYC).", "Together these used 80 vCPU-minutes."]}}